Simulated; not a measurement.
{"formula": "Fe3Al", "space_group": "Fm-3m", "property": "the elastic constants, and the bulk, shear and Young's moduli", "method": {"name": "small strains, starting from the crystal as relaxed in r²SCAN", "program": "VASP 6.6.1", "run_in": "r²SCAN", "as_run": ["VASP strained the relaxed crystal, in r²SCAN."], "in_general": "The cell is strained slightly along each independent direction, its atoms are relaxed, and the elastic constants are read from the stresses, in the ground state's own method and magnetic order. The moduli are Hill's means for a dense polycrystal at 0 K. They say how a perfect crystal gives at first, and nothing of when it yields or breaks. Our DFT code, VASP or ABINIT gives the forces and stresses, and our own scripts fit the constants to them. Outside our DFT code they also relax the atoms, and they correct VASP's stress for its cutoff."}, "notes": ["VASP strained the relaxed crystal, in r²SCAN."], "caution": "Some of these results are doubtful; see the notes after them.", "structure": {"cell": {"a": 5.78}, "sites": [["Fe", "4a", 0, 0, 0], ["Fe", "8c", 0.25, 0.25, 0.25], ["Al", "4b", 0.5, 0.5, 0.5]], "relaxed_in": "r²SCAN", "starting_structure": "a calculated one from the Materials Project"}, "values": {"bulk_modulus_in_GPa": null, "shear_modulus_in_GPa": null, "Young's_modulus_in_GPa": null}, "notes_on_the_results": {"notes": ["Stiffness: no reliable result. A strained cell lies 1.8 meV per atom lower than it would if its stress were linear in the strain, so the stresses give no reliable elastic constants. That can happen where a strain lets an open shell's orbitals or spins settle into another state, or where the crystal is near an instability.", "A linear fit to the stresses all the same gives, in GPa, C₁₁ = 36.8, C₁₂ = 210, C₄₄ = 92.4 (atoms relaxed under strains of about 2%). By those the crystal would be mechanically unstable. These numbers may be far off, and don't count as results."]}, "run_times": {"this_calculation": ["The learned potential PET-OMat, finite-difference Hessian to precondition DFT's relaxation, 3 runs (4 atoms): 1 to 9 s each on 4 vCPUs (AMD EPYC), summing to 19 s.", "VASP, r²SCAN relaxation in a fixed cell for the elastic constants, 2 runs (4 atoms, 18×18×18 k-mesh, spin-polarised): 21 min (2 steps) and 30 min (3 steps) on 32 vCPUs.", "VASP, r²SCAN relaxation in a fixed cell for the elastic constants (4 atoms, 18×18×18 k-mesh, spin-polarised, 1 step): 3.3 min on 16 vCPUs (Intel Xeon).", "Together these used 28 vCPU-hours."]}}